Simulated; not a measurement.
{"formula": "BaSi2O5", "space_group": "C2/c", "property": "point defect", "of": {"defect": "interstitial H"}, "method": {"name": "HSE06 supercell at one k-point, with the atoms held where r²SCAN left them after a search in PBEsol, and corrected for its size", "program": "VASP 6.6.1, with our DFT code for the band gap and the permittivities, and pydefect 0.10.1 for the correction", "known_error": "Hydrogen's levels were 0.09 eV from measured ones on average in eight semiconductors, though in wide gaps it came out deep where a shallow state is also seen."}, "notes": ["Charges from +1 to −1 were calculated, in a supercell of 96 atoms whose images lie 9.3 Å apart. There, at one mean-value k-point, away from Γ, VASP relaxed eleven defect structures with PBEsol, and then, with r²SCAN, the best at each charge that the defect held. A relaxation stops, often at its first step in the second functional, once it is predicted to gain under 4 meV more in the first or 8 meV in the second, and that gain is counted. One that runs out of steps may have up to 50 meV left. The size correction (after Kumagai and Oba) uses a static permittivity of 6.7 to 9.2 by axis.", "Only its likeliest places were calculated, so a lower one may have been missed. Only the nearest neighbours are listed, so longer bonds may be left out.", "The remaining notes are on the crystal's structure and ground state.", "The gap in r²SCAN is typically 20 to 30% too narrow, by our tests."], "caution": "Some of these results are doubtful; see the notes after them.", "values": {"host_band_gap_eV": 6.57, "stable_charges": [1, -1], "transition_levels": [{"charges": "+1/-1", "above_valence_band_eV": 4.49, "below_conduction_band_eV": 2.08}]}, "structure": {"cell": {"a": 23.231, "b": 4.657, "c": 13.655, "beta": 97.53}, "sites": [["Ba", "4a", 0, 0, 0], ["Ba", "8f", 0.1638, 0.4523, 0.4362], ["Si", "8f", 0.0664, 0.1069, 0.7711], ["Si", "8f", 0.1022, 0.4116, 0.1504], ["Si", "8f", 0.237, 0.3758, 0.1795], ["O", "4e", 0, 0.77, 0.25], ["O", "8f", 0.0705, 0.4665, 0.5498], ["O", "8f", 0.0693, 0.1217, 0.1807], ["O", "8f", 0.0864, 0.0064, 0.3789], ["O", "8f", 0.1077, 0.3792, 0.7476], ["O", "8f", 0.1687, 0.322, 0.1355], ["O", "8f", 0.2297, 0.0072, 0.9061], ["O", "8f", 0.2369, 0.4354, 0.7806]], "relaxed_in": "r²SCAN", "starting_structure": "a measured one from the Crystallography Open Database"}, "ground_state": {"method": "r²SCAN", "program": "our DFT code", "energy_above_hull_meV_per_atom": 0, "magnetic_order": "none"}, "notes_on_the_results": {"notes": ["VASP then ran HSE06 on three of the defect's structures and on the perfect cell, with the atoms held. Those are the states that were stable in r²SCAN or might become so, and the hybrid hasn't tested any other charge. The valence-band top is the perfect cell's highest level, moved by r²SCAN's step from its k-point to the true top, and the gap of 6.6 eV is HSE06's by our DFT code.", "As the Fermi level rises through the gap, the defect's charge goes from +1 to −1. (+1/−1) lies 4.49 eV above the valence-band top and 2.08 eV below the conduction-band bottom. It takes more than one electron at once (negative U), and there the charge 0 lies 1.15 eV higher.", "Counting from the valence-band top, the study from r²SCAN's energies, in the same gap, has (+1/−1) at 4.40 eV.", "At a charge of +1, it has 1 O at 1.05 Å. At a charge of −1, it has 1 Si at 1.61 Å.", "HSE06 often makes so wide a gap too narrow, by a few tenths of an eV or, in the widest, by over 2 eV, so levels may lie further from one edge or both than is given, and one just inside the true gap may be missed.", "Another form of this crystal is 5 meV per atom lower, so this one may be unstable to a distortion that this supercell can't hold."]}, "run_times": {"this_property": ["Our DFT code, r²SCAN single point (48 atoms, 15 k-points): 13 s on 16 vCPUs (AMD EPYC).", "Our DFT code, HSE06 single point (48 atoms, 10 k-points): 2.6 min on 32 vCPUs (AMD EPYC).", "Our DFT code, r²SCAN single point with band energies (48 atoms, 48 k-points, bands at 4 k-points): 21 s on 16 vCPUs (AMD EPYC).", "Our DFT code, r²SCAN DFPT Γ-point phonons, permittivity and Born charges with their ground state (48 atoms, 15 k-points, further k-points of its own for the field's response): 2.3 min on 16 vCPUs (AMD EPYC).", "pydefect, finite-size charge corrections, 13 runs: 2 to 4 s each on 4 vCPUs, summing to 34 s.", "Its runs, timed or not, include those on the perfect crystal, and the semilocal search for the defect's structures."]}}